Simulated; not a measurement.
{"formula": "BeCN2", "space_group": "I-42d", "property": "point defect", "of": {"defect": "P on N's site"}, "method": {"name": "r²SCAN supercell at one k-point, searched from several starting structures in PBEsol, corrected for its size, and set against HSE06's band edges", "program": "VASP 6.6.1, with our DFT code for the band edges and the permittivity, and pydefect 0.10.1 for the correction", "known_error": "This sort of defect wasn't checked systematically, but donors' levels deeper than 0.1 eV were 0.4 eV from measured ones on average, and anion vacancies' 0.6 eV; formation energies were 0.5 eV off for Schottky and Frenkel pairs, nearly all in halides, and a like calculation of neutral oxygen vacancies was 0.8 eV off."}, "notes": ["Charges from +4 to −4 were calculated, in a supercell of 128 atoms whose images lie 10.9 Å apart. There, at one mean-value k-point, away from Γ, VASP relaxed 26 defect structures with PBEsol, and then, with r²SCAN, the best at each charge that the defect held. A relaxation stops, often at its first step in the second functional, once it is predicted to gain under 4 meV more in the first or 8 meV in the second, and that gain is counted. One that runs out of steps may have up to 50 meV left. The size correction (after Kumagai and Oba) uses a static permittivity of 5.3 to 9.0 by axis.", "The remaining notes are on the crystal's structure and ground state.", "The gap in r²SCAN is typically 20 to 30% too narrow, by our tests."], "caution": "Some of these results are doubtful; see the notes after them.", "values": {"host_band_gap_eV": 5.8, "stable_charges": null, "transition_levels": [{"charges": "+4/+2", "above_valence_band_eV": 0.51, "below_conduction_band_eV": 5.3}, {"charges": "+2/+1", "above_valence_band_eV": null, "below_conduction_band_eV": null}, {"charges": "+1/0", "above_valence_band_eV": null, "below_conduction_band_eV": null}, {"charges": "0/-2", "above_valence_band_eV": 4.1, "below_conduction_band_eV": 1.7}], "formation_energy_with_fermi_level_at_valence_band_top_eV": {"+4": null, "+3": 3.49, "+2": null, "+1": 4.7, "0": 6.17, "-1": 10.68, "-2": 14.38}, "formation_energy_with_fermi_level_in_mid_gap_eV": 6.17, "growth_for_these_energies": {"chemical_potentials_from_elements_at_0_K_eV": {"P": -2.82, "N": -0.08}, "in_equilibrium_with": ["elemental C", "solid Be₃N₂ from the Materials Project", "solid Be₂PN₃ (structure by analogy)"]}, "unpaired_electrons": {"+4": null, "+2": null, "+1": 1, "0": 0, "-2": 0}, "capture_of_a_carrier": {"charge_before": -2, "captures": "hole", "zero_phonon_line_eV": 3.7, "relaxation_energy_eV": 0.71, "mean_phonon_energy_meV": 96, "huang_rhys_factor": null, "classical_barrier_to_nonradiative_capture_eV": null, "emission_peak_if_radiative_eV": 2.99, "emission_width_at_300_K_eV": 0.63}}, "structure": {"cell": {"a": 7.723, "c": 5.052}, "sites": [["Be", "8d", 0.0525, 0.25, 0.125], ["C", "8d", 0.5625, 0.25, 0.125], ["N", "16e", 0.0708, 0.6977, 0.3977]], "relaxed_in": "r²SCAN", "starting_structure": "a guess, made by putting other elements into another crystal's structure, and relaxing or resizing it with learned potentials"}, "ground_state": {"method": "r²SCAN", "program": "our DFT code", "energy_above_hull_meV_per_atom": 61, "magnetic_order": "none"}, "notes_on_the_results": {"notes": ["Aligned by the mean electrostatic potential, HSE06's valence-band top lies 0.56 eV below r²SCAN's, and its conduction-band bottom 0.34 eV above r²SCAN's, whose gap is 4.90 eV with the supercell's settings. Unless it is said below, a deep level stays put while those edges move, so its depth changes by that edge's shift.", "The level (+4/+2) takes more than one electron at once, but there the charge +3 lies 0.08 eV higher, so near that a negative U isn't shown. The level (0/−2) takes more than one electron at once (negative U), and there the charge −1 lies 0.40 eV higher.", "At a charge of 0, it has 1 C at 1.58 Å and 2 Be at 2.10 Å, where N had 1 C at 1.22 Å and 2 Be at 1.72 to 1.78 Å. At a charge of +1, with one unpaired electron and 70% of the atoms' spin on one P and one N, it has 1 C at 1.65 Å and 2 Be at 2.12 to 2.16 Å, where N had 1 C at 1.22 Å and 2 Be at 1.72 to 1.78 Å. At a charge of +2, it has 1 C at 1.67 Å and 1 N at 1.86 Å, where N had 1 C at 1.22 Å, and lies 0.5 Å off the site, and 2 Be atoms have moved 0.8 to 1.1 Å away from the defect's site. At a charge of −2, it has 1 C at 1.74 Å and 2 Be at 2.10 Å, where N had 1 C at 1.22 Å and 2 Be at 1.72 to 1.78 Å, and lies 0.5 Å off the site, and one Be atom has moved 1.0 Å off its site. At a charge of +4, it has 2 N at 1.69 to 1.72 Å and 1 C at 1.80 Å, where N had 1 C at 1.22 Å, and lies 1.4 Å off the site, and 2 Be atoms have moved 1.1 to 1.3 Å off their sites.", "By these energies the crystal can't form from N₂ at 1000 K and 1 bar (−1.03 eV for N), so the growth that needs the least of that gas is taken, whether or not it is the best.", "At a charge of −2 the defect can capture a hole from the valence-band top, which frees 3.70 eV. The atoms then move, by 1.6 amu^½ Å in mass-weighted distance, and give 0.71 eV to phonons, so the emission peaks at 2.99 eV. Of that relaxation, 0.26 eV is the correction for the cell's size, mostly for the ions' polarisation beyond it. The motion and its forces are only those within the cell. By the forces that set off that motion, the phonons' mean energy is 96 meV. That makes the band 0.62 eV wide at half its height in the cold, and 0.63 eV at 300 K. The classical barrier to capture and the Huang–Rhys factor are too sensitive to the small forces that were left on the initial structure to be given. Any error in HSE06's gap passes into these energies. This capture is at the level (−1/−2), 3.70 eV above the valence-band top and 2.10 eV below the conduction-band bottom. That isn't among the levels above, since the state at a charge of −1 misses being stable by 0.40 eV where it comes nearest. In that state, with one unpaired electron and 58% of the atoms' spin on one P, it has 1 C at 1.74 Å and 2 Be at 2.10 to 2.17 Å, where N had 1 C at 1.22 Å and 2 Be at 1.72 to 1.78 Å, and lies 0.4 Å off the site, and one Be atom has moved 1.1 Å off its site. Stiff modes rule the phonons' mean energy, so a Huang–Rhys factor made from it would be a lower bound. The hole is taken from its band's edge, though by this method it first traps itself in this crystal, by 0.51 eV, which would lower the zero-phonon line by as much. In our tests in GaN, this method's emission peaks were 0.15 to 0.9 eV too low.", "Where this defect's charge is +4, +3, +2, −3 or −4, an atom has left its site, or a carrier lies some way off, so the defect has no clear centre. The size correction's point charge is then put at whichever of several places, among the defect's parts, makes the correction largest. One point charge describes so extended a defect only roughly, so those energies and their levels are less sure.", "At a charge of −4, but for the move of the conduction-band bottom to HSE06's, electrons are bound hardly more deeply than in the perfect crystal, if at all, and may lie on the host. So that charge isn't counted. Whether a charge more negative than −2 is stable isn't known, since that turns on an energy that this method can't give.", "The supercell's shape and volume were held, and the strain around this P reaches its images, so the formation energies may be too high or too low.", "The size correction reaches 4.5 eV, so the energy at a charge of +4 and +3 is less sure. The level (+4/+2) lies inside r²SCAN's own valence band, and would leave the gap if it moved with that edge to HSE06's. By this method, the last hole at a charge of +4 is bound hardly more deeply, if at all, than one that traps itself in the perfect crystal, which gains 0.51 eV with its self-interaction avoided. So it may belong or pass to the host, and that charge may not be stable. No charge more positive than +4 was calculated, though it may reach one, so a level may be missing, and the formation energy too high. An electron that might trap itself beside it wasn't sought. Only the nearest neighbours are listed, so longer bonds may be left out. HSE06 often makes so wide a gap too narrow, by a few tenths of an eV or, in the widest, by over 2 eV, so levels may lie further from one edge or both than is given, and one just inside the true gap may be missed. The edges' error also passes into the formation energies of charged states, and of those with a shallow or localised carrier.", "Any figure here that rests on the energy at a charge of −4 may be only rough. The size correction takes the defect for one point charge, which fits at least one of its states there poorly.", "At a charge of −3 another of the defect's structures may be lower than the one that was picked from the search in PBEsol, so that state's energy may be some tenths of an eV too high.", "At one or more charges, the potentials at the distant atoms, on which the correction for the supercell's size is aligned, disagree among themselves. So that correction is unusually uncertain there, and the values that it's likeliest to spoil aren't given.", "With two or more holes, this defect may have a lower structure than the search found, since the atoms around it can then bond or move in more ways than were tried. So the values that this is likeliest to change aren't given, and the others are for the structures that were found.", "The remaining notes are on the crystal's structure and ground state.", "The crystal lies 61 meV per atom above another structure of this formula, one from our own calculations in space group Cmc2_1."]}, "run_times": {"this_property": ["Our DFT code, r²SCAN single point (16 atoms, 81 k-points): 6 s on 4 vCPUs (AMD EPYC).", "Our DFT code, HSE06 single point with band energies (16 atoms, 45 k-points, bands at 3 k-points): 34 s on 16 vCPUs (AMD EPYC).", "Our DFT code, r²SCAN single point with band energies (16 atoms, 6×6×6 k-mesh, bands at 4 k-points): 9 s on 4 vCPUs (AMD EPYC).", "Our DFT code, r²SCAN DFPT Γ-point phonons, permittivity and Born charges with their ground state (16 atoms, 81 k-points, further k-points of its own for the field's response): 21 s on 16 vCPUs (AMD EPYC).", "pydefect, finite-size charge corrections, 33 runs: 2 to 4 s each on 4 vCPUs (AMD EPYC), summing to 98 s.", "Its runs, timed or not, include those on the perfect crystal, and any on an element, but not those behind its hull of competing phases."]}}